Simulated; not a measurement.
{"formula": "Hf2AuGa2", "space_group": "P4/mbm", "property": "Mössbauer parameters", "of": {"nucleus": "197Au"}, "method": {"name": "r²SCAN", "program": "dft", "known_error": "Those of linear gold(I) were 11 to 38% too small, and those of square-planar gold(III) up to 1.9 mm/s off, most of all where the measured one is near zero."}, "notes": ["Spin–orbit coupling is left out, which can move the gradients at and beside Hf and Au. In our tests it moved some heavy elements' by next to nothing, and Bi's in Bi₂Se₃ by over half."], "structure": {"cell": {"a": 6.553, "c": 4.164}, "sites": [["Hf", "4g", 0.1665, 0.6665, 0], ["Au", "2b", 0, 0, 0.5], ["Ga", "4h", 0.3665, 0.8665, 0.5]], "relaxed_in": "r²SCAN", "starting_structure": "a calculated one from the Alexandria database"}, "values": {"sites": {"Au": {"isomer_shift_mm_per_s": null, "quadrupole_splitting_mm_per_s": -0.68, "Vzz_1e21_V_per_m2": -6.42, "asymmetry": 0, "Vzz_axis": "along c"}}}, "ground_state": {"method": "r²SCAN", "program": "dft", "energy_above_hull_meV_per_atom": null, "magnetic_order": "none"}, "notes_on_the_results": {"notes": ["The parameters are for atoms at rest. Velocities are for the γ ray of 77.3 keV. The splitting has the sign of eQVzz, for the ground level's tabulated quadrupole moment Q of +547 mb (Stone, IAEA, INDC(NDS)-0833, 2021).", "At Au the isomer shift comes out as +2.43 mm/s.", "By Löwdin's projections in the DFT code, Au's d orbitals hold 9.46 electrons, and dxy + dx²−y² − (dxz + dyz)/2 − dz² is −0.10, with z along the axis of Vzz. These counts move charge from anions to cations, so they compare only between sites with like neighbours, and to about 0.03 electron. A positive imbalance makes Vzz more positive, but uneven p orbitals, which aren't counted, often outweigh it.", "The isomer shift is against a source in Pt, from the density at the nucleus by a straight line that is fitted to the measured shifts of 12 sites. It misses those by nearly a fifth of their range, so the shift isn't given as a value.", "The remaining notes are on the crystal's structure and ground state.", "We don't give the energy above the hull, which is in doubt."]}, "run_times": {"this_property": ["r²SCAN single point with electric field gradients (10 atoms, 2,106 k-points): 68 s on 4 vCPUs (Intel Xeon).", "r²SCAN single point with electric field gradients on a coarser k-mesh as a check (10 atoms, 1,024 k-points): 38 s on 4 vCPUs (Intel Xeon).", "r²SCAN single point (10 atoms, 504 k-points): 28 s on 4 vCPUs (AMD EPYC).", "Together these used 8.9 vCPU-minutes."]}}